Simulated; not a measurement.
{"formula": "LiGaTe2", "space_group": "I-42d", "property": "an insulator's quasiparticle gap, as photoemission measures it", "method": {"name": "G₀W₀, starting from the crystal as relaxed in r²SCAN+rVV10", "program": "dft", "settings": {"start": "r²SCAN"}, "as_run": ["G₀W₀ from r²SCAN, by the DFT code, on the structure that r²SCAN+rVV10 relaxed in the DFT code, with the screening's full dependence on frequency and without spin–orbit coupling or phonons."], "by_quantity": ["band gap, least direct gap: G₀W₀ from r²SCAN"], "in_general": "One step of many-body perturbation theory corrects a starting functional's band edges for screened exchange and correlation. Excitons, phonons and spin–orbit coupling, which usually lower absorption edges, are left out. Started from r²SCAN it averaged 0.1 eV above 24 simple solids' measured gaps, and started from HSE06 0.3, scattering by 0.2. From r²SCAN, shallow filled d levels left gaps too narrow, by 1.4 eV in CuCl and 0.5 in ZnO, probably partly because our basis is incomplete. The DFT code calculates the quasiparticle levels. Our own scripts extrapolate them in plane waves and k-points, interpolate the corrections onto the crystal's denser bands, and for heavy atoms may estimate spin–orbit coupling from its effect in r²SCAN."}, "notes": ["G₀W₀ from r²SCAN, by the DFT code, on the structure that r²SCAN+rVV10 relaxed in the DFT code, with the screening's full dependence on frequency and without spin–orbit coupling or phonons."], "values": {"band_gap_by_G₀W₀_from_r²SCAN_in_eV": 2.96, "least_direct_gap_by_G₀W₀_from_r²SCAN_in_eV": 3.05, "excess_of_the_least_direct_gap_over_the_band_gap_by_G₀W₀_from_r²SCAN_in_eV": 0.09}, "structure": {"cell": {"a": 6.335, "c": 11.754}, "sites": [["Li", "4a", 0, 0, 0], ["Ga", "4b", 0, 0, 0.5], ["Te", "8d", 0.2654, 0.25, 0.125]], "relaxed_in": "r²SCAN+rVV10", "starting_structure": "a calculated one from the Materials Project"}, "notes_on_the_results": {"notes": ["Band gap by G₀W₀: 2.96 eV, indirect, from Γ to the zone-boundary point k = (0, 0, 1). The least direct gap is 3.05 eV, at Γ. Here k is in the reciprocal axes of the conventional cell.", "In r²SCAN without rVV10, G₀W₀'s two edge states lie 2.05 eV apart. With bare exact exchange in place of r²SCAN's exchange and correlation they would lie 7.4 eV apart, so screening takes back 4.5 eV. The quasiparticles' weights Z are 0.77 at the top and 0.79 at the bottom.", "Convergence: 32 k-points, with the screening and the empty bands cut off at 100 eV, give an unconverged 2.86 eV. Extrapolating the mesh, from 16 and 32 points, changes that by +0.02 eV. Extrapolating the basis, by runs with harder PAW files and cutoffs of up to 260 eV on a coarser mesh, and by a remainder that is fitted to higher cutoffs in small cells, changes it by +0.07 eV. The numerical error is about ±0.06 eV, mostly from the basis.", "Spin–orbit coupling narrows r²SCAN's gap by 0.22 eV. Its effect varies with k, and applied point by point it would leave G₀W₀ with about 2.71 eV."], "on_the_method": {"caveats": ["The numerical error is about ±0.06 eV, mostly from the basis."], "uncertainty_of_the_calculation": {"band gap": "0.06 eV"}}}, "run_times": {"this_calculation": ["G₀W₀@r²SCAN quasiparticle energies with their ground state, 5 runs (8 atoms): from 7 s (4 k-points, 583 bands, 100 eV screening cutoff) to 50 s (32 k-points, 583 bands, 100 eV screening cutoff) on 4 vCPUs (AMD EPYC), summing to 2.1 min.", "G₀W₀@r²SCAN quasiparticle energies with their ground state (8 atoms, 4 k-points, 2,301 bands, 260 eV screening cutoff): 44 s on 16 vCPUs (AMD EPYC).", "r²SCAN+rVV10 single point with band energies, 2 runs (8 atoms, 36 k-points): 6 s (bands at 5 k-points) and 12 s (bands at 2 k-points) on 4 vCPUs (Intel Xeon).", "r²SCAN single point, 2 runs (8 atoms): 9 s (36 k-points) and 10 s (200 k-points) on 4 vCPUs.", "r²SCAN single point with band energies, 3 runs (8 atoms, 36 k-points): from 6 s (bands at 2 k-points) to 13 s (bands at 49 k-points) on 4 vCPUs, summing to 29 s.", "r²SCAN+SOC single point with band energies (8 atoms, 36 k-points, with a search for the band edges over many further k-points): 4 s on one H100 GPU.", "Together these used 25 vCPU-minutes and 4 s of an H100."]}}